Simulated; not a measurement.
{"series": "Ions by the loss of NH2 from Ta(NH2)ₙ, in the gas", "what_changes": "the number of NH2 ligands, n", "about": "These values are gathered from the members' own records, and the series may have further members that aren't given here. A pair of members is compared in the methods that have both. The methods disagree on it if two put it in opposite orders, each by more than any stated margin, and it's otherwise too close to tell if one is within that margin. Signs are counted likewise. A percentage is null where the mean size is within the margin. Agreement between methods doesn't show that they're right.", "quantities": [{"quantity": "the threshold at 0 K of dissociative attachment, with the electron on what is lost, in eV", "methods_and_checks": ["A threshold is the least energy that an electron has to bring for the parts at rest, with no barrier or resonance calculated, and a negative one means that the step gives out energy. Single points in PySCF, in a triple-zeta basis with diffuse functions (quadruple zeta for CCSD(T)), on ωB97X-D3(BJ) structures, with a shared spin–orbit shift and, unless the value is vertical, zero-point energy. A member may never have been made. Each ion has the lowest form that any start reached. Other isomers weren't searched for, and may lie lower. Thresholds of attachment aren't checked against measurements."], "members": [{"member": "e⁻ + Ta(NH2) → Ta + NH2⁻", "note": "In the reference determinant of B2GP-PLYP-D3(BJ), Ta(NH2) is a mixture of spins (⟨S²⟩ is 2.20, against 2.00 for a pure triplet), which makes B2GP-PLYP-D3(BJ) less sure. One determinant may give only part of the spin–orbit lowering of the free Ta, so thresholds that produce it may be too high.", "ωB97M-V": 3.18, "PBE0-D3(BJ)": 3.44, "r²SCAN-D4": 3.59, "B2GP-PLYP-D3(BJ)": 3.26, "CCSD(T)": 3.17}, {"member": "e⁻ + Ta(NH2)2 → Ta(NH2) + NH2⁻", "note": "In the reference determinant of B2GP-PLYP-D3(BJ), Ta(NH2) is a mixture of spins (⟨S²⟩ is 2.20, against 2.00 for a pure triplet), which makes B2GP-PLYP-D3(BJ) less sure.", "ωB97M-V": 3.71, "PBE0-D3(BJ)": 3.78, "r²SCAN-D4": 3.75, "B2GP-PLYP-D3(BJ)": 3.81, "CCSD(T)": 3.65}, {"member": "e⁻ + Ta(NH2)3 → Ta(NH2)2 + NH2⁻", "ωB97M-V": 3.6, "PBE0-D3(BJ)": 3.68, "r²SCAN-D4": 3.62, "B2GP-PLYP-D3(BJ)": 3.68, "CCSD(T)": 3.57}, {"member": "e⁻ + Ta(NH2)4 → Ta(NH2)3 + NH2⁻", "ωB97M-V": 3.3, "PBE0-D3(BJ)": 3.46, "r²SCAN-D4": 3.4, "B2GP-PLYP-D3(BJ)": 3.29, "CCSD(T)": 3.13}, {"member": "e⁻ + Ta(NH2)5 → Ta(NH2)4 + NH2⁻", "ωB97M-V": 2.87, "PBE0-D3(BJ)": 2.92, "r²SCAN-D4": 3.02, "B2GP-PLYP-D3(BJ)": 3.0, "CCSD(T)": 2.92}], "agreement": {"margin": 0.05, "all methods": {"on_each_member's_sign": {"agree": 5, "disagree": 0}, "on_each_pair's_order": {"agree": 8, "disagree": 1, "too_close_to_tell": 1}}, "PBE0-D3(BJ) against ωB97M-V": {"on_each_member's_sign": {"agree": 5, "disagree": 0}, "on_each_pair's_order": {"agree": 9, "disagree": 0, "too_close_to_tell": 1}, "mean_difference": 0.124, "mean_absolute_difference_as_percent_of_the_mean_size": 3.7, "mean_absolute_difference_in_changes_between_members_as_percent_of_their_mean_size": 24.3}, "r²SCAN-D4 against ωB97M-V": {"on_each_member's_sign": {"agree": 5, "disagree": 0}, "on_each_pair's_order": {"agree": 8, "disagree": 1, "too_close_to_tell": 1}, "mean_difference": 0.144, "mean_absolute_difference_as_percent_of_the_mean_size": 4.3, "mean_absolute_difference_in_changes_between_members_as_percent_of_their_mean_size": 42.4}, "B2GP-PLYP-D3(BJ) against ωB97M-V": {"on_each_member's_sign": {"agree": 5, "disagree": 0}, "on_each_pair's_order": {"agree": 9, "disagree": 0, "too_close_to_tell": 1}, "mean_difference": 0.076, "mean_absolute_difference_as_percent_of_the_mean_size": 2.4, "mean_absolute_difference_in_changes_between_members_as_percent_of_their_mean_size": 14.3}, "CCSD(T) against ωB97M-V": {"on_each_member's_sign": {"agree": 5, "disagree": 0}, "on_each_pair's_order": {"agree": 9, "disagree": 0, "too_close_to_tell": 1}, "mean_difference": -0.044, "mean_absolute_difference_as_percent_of_the_mean_size": 1.9, "mean_absolute_difference_in_changes_between_members_as_percent_of_their_mean_size": 23.3}}}, {"quantity": "the threshold at 0 K of dissociative ionisation, in eV", "methods_and_checks": ["A threshold is the least energy that an electron has to bring for the parts at rest, with no barrier or resonance calculated, and a negative one means that the step gives out energy. Single points in PySCF, in a triple-zeta basis with diffuse functions (quadruple zeta for CCSD(T)), on ωB97X-D3(BJ) structures, with a shared spin–orbit shift and, unless the value is vertical, zero-point energy. A member may never have been made. Each ion has the lowest form that any start reached. Other isomers weren't searched for, and may lie lower. The check that follows covers only the members that are marked as within it. On 16 measured thresholds of dissociative ionisation (of halomethanes, three hydrides and three carbonyls), ωB97M-V is off by a mean of 0.25 eV (2.1%), which passes the limit of 3% that was set beforehand, as do its trends."], "members": [{"member": "e⁻ + Ta(NH2) → Ta⁺ + NH2 + 2 e⁻", "note": "In the reference determinant of B2GP-PLYP-D3(BJ), Ta(NH2) is a mixture of spins (⟨S²⟩ is 2.20, against 2.00 for a pure triplet), which makes B2GP-PLYP-D3(BJ) less sure. One determinant may give only part of the spin–orbit lowering of the free Ta⁺, so thresholds that produce it may be too high.", "ωB97M-V": 11.57, "PBE0-D3(BJ)": 11.38, "r²SCAN-D4": 11.37, "B2GP-PLYP-D3(BJ)": 11.52, "CCSD(T)": 11.53}, {"member": "e⁻ + Ta(NH2)2 → Ta(NH2)⁺ + NH2 + 2 e⁻", "note": "The doublet of Ta(NH2)⁺ lies too close to its quartet to be sure of its spin.", "ωB97M-V": 11.39, "PBE0-D3(BJ)": 11.08, "r²SCAN-D4": 11.07, "B2GP-PLYP-D3(BJ)": 11.34, "CCSD(T)": 11.37}, {"member": "e⁻ + Ta(NH2)3 → Ta(NH2)2⁺ + NH2 + 2 e⁻", "note": "The singlet of Ta(NH2)2⁺ lies too close to its triplet to be sure of its spin.", "ωB97M-V": 10.76, "PBE0-D3(BJ)": 10.45, "r²SCAN-D4": 10.36, "B2GP-PLYP-D3(BJ)": 10.72, "CCSD(T)": 10.81}, {"member": "e⁻ + Ta(NH2)4 → Ta(NH2)3⁺ + NH2 + 2 e⁻", "ωB97M-V": 9.61, "PBE0-D3(BJ)": 9.43, "r²SCAN-D4": 9.27, "B2GP-PLYP-D3(BJ)": 9.52, "CCSD(T)": 9.54}, {"member": "e⁻ + Ta(NH2)5 → Ta(NH2)4⁺ + NH2 + 2 e⁻", "ωB97M-V": 8.57, "PBE0-D3(BJ)": 8.4, "r²SCAN-D4": 8.37, "B2GP-PLYP-D3(BJ)": 8.56, "CCSD(T)": 8.66}], "agreement": {"margin": 0.05, "all methods": {"on_each_member's_sign": {"agree": 5, "disagree": 0}, "on_each_pair's_order": {"agree": 10, "disagree": 0}}, "PBE0-D3(BJ) against ωB97M-V": {"on_each_member's_sign": {"agree": 5, "disagree": 0}, "on_each_pair's_order": {"agree": 10, "disagree": 0}, "mean_difference": -0.232, "mean_absolute_difference_as_percent_of_the_mean_size": 2.2, "mean_absolute_difference_in_changes_between_members_as_percent_of_their_mean_size": 5.3}, "r²SCAN-D4 against ωB97M-V": {"on_each_member's_sign": {"agree": 5, "disagree": 0}, "on_each_pair's_order": {"agree": 10, "disagree": 0}, "mean_difference": -0.292, "mean_absolute_difference_as_percent_of_the_mean_size": 2.8, "mean_absolute_difference_in_changes_between_members_as_percent_of_their_mean_size": 6.9}, "B2GP-PLYP-D3(BJ) against ωB97M-V": {"on_each_member's_sign": {"agree": 5, "disagree": 0}, "on_each_pair's_order": {"agree": 10, "disagree": 0}, "mean_difference": -0.048, "mean_absolute_difference_as_percent_of_the_mean_size": 0.5, "mean_absolute_difference_in_changes_between_members_as_percent_of_their_mean_size": 2.2}, "CCSD(T) against ωB97M-V": {"on_each_member's_sign": {"agree": 5, "disagree": 0}, "on_each_pair's_order": {"agree": 10, "disagree": 0}, "mean_difference": 0.002, "mean_absolute_difference_as_percent_of_the_mean_size": 0.5, "mean_absolute_difference_in_changes_between_members_as_percent_of_their_mean_size": 5.3}}}, {"quantity": "the threshold at 0 K of dissociative attachment, with the electron on what remains, in eV", "methods_and_checks": ["A threshold is the least energy that an electron has to bring for the parts at rest, with no barrier or resonance calculated, and a negative one means that the step gives out energy. Single points in PySCF, in a triple-zeta basis with diffuse functions (quadruple zeta for CCSD(T)), on ωB97X-D3(BJ) structures, with a shared spin–orbit shift and, unless the value is vertical, zero-point energy. A member may never have been made. Each ion has the lowest form that any start reached. Other isomers weren't searched for, and may lie lower. Thresholds of attachment aren't checked against measurements."], "members": [{"member": "e⁻ + Ta(NH2) → Ta⁻ + NH2", "note": "In the reference determinant of B2GP-PLYP-D3(BJ), Ta(NH2) is a mixture of spins (⟨S²⟩ is 2.20, against 2.00 for a pure triplet), which makes B2GP-PLYP-D3(BJ) less sure. One determinant may give only part of the spin–orbit lowering of the free Ta⁻, so thresholds that produce it may be too high.", "ωB97M-V": 4.08, "PBE0-D3(BJ)": 3.84, "r²SCAN-D4": 3.9, "B2GP-PLYP-D3(BJ)": 4.11, "CCSD(T)": 3.92}, {"member": "e⁻ + Ta(NH2)2 → Ta(NH2)⁻ + NH2", "ωB97M-V": 4.22, "PBE0-D3(BJ)": 4.04, "r²SCAN-D4": 4.07, "B2GP-PLYP-D3(BJ)": 4.33, "CCSD(T)": 4.07}, {"member": "e⁻ + Ta(NH2)3 → Ta(NH2)2⁻ + NH2", "note": "In the reference determinant of B2GP-PLYP-D3(BJ), Ta(NH2)2⁻ is a mixture of spins (⟨S²⟩ is 2.30, against 2.00 for a pure triplet), which makes B2GP-PLYP-D3(BJ) less sure.", "ωB97M-V": 4.04, "PBE0-D3(BJ)": 3.96, "r²SCAN-D4": 3.99, "B2GP-PLYP-D3(BJ)": 4.16, "CCSD(T)": 3.96}, {"member": "e⁻ + Ta(NH2)4 → Ta(NH2)3⁻ + NH2", "note": "In the reference determinant of CCSD(T), Ta(NH2)3⁻ is a mixture of spins (⟨S²⟩ is 1.12, against 0.75 for a pure doublet), which makes CCSD(T) and B2GP-PLYP-D3(BJ) less sure.", "ωB97M-V": 4.08, "PBE0-D3(BJ)": 3.96, "r²SCAN-D4": 3.89, "B2GP-PLYP-D3(BJ)": 4.13, "CCSD(T)": 3.8}, {"member": "e⁻ + Ta(NH2)5 → Ta(NH2)4⁻ + NH2", "ωB97M-V": 3.79, "PBE0-D3(BJ)": 3.88, "r²SCAN-D4": 3.87, "B2GP-PLYP-D3(BJ)": 3.82, "CCSD(T)": 3.63}], "agreement": {"margin": 0.05, "all methods": {"on_each_member's_sign": {"agree": 5, "disagree": 0}, "on_each_pair's_order": {"agree": 5, "disagree": 1, "too_close_to_tell": 4}}, "PBE0-D3(BJ) against ωB97M-V": {"on_each_member's_sign": {"agree": 5, "disagree": 0}, "on_each_pair's_order": {"agree": 6, "disagree": 0, "too_close_to_tell": 4}, "mean_difference": -0.106, "mean_absolute_difference_as_percent_of_the_mean_size": 3.5, "mean_absolute_difference_in_changes_between_members_as_percent_of_their_mean_size": 84.4}, "r²SCAN-D4 against ωB97M-V": {"on_each_member's_sign": {"agree": 5, "disagree": 0}, "on_each_pair's_order": {"agree": 5, "disagree": 0, "too_close_to_tell": 5}, "mean_difference": -0.098, "mean_absolute_difference_as_percent_of_the_mean_size": 3.2, "mean_absolute_difference_in_changes_between_members_as_percent_of_their_mean_size": 74.4}, "B2GP-PLYP-D3(BJ) against ωB97M-V": {"on_each_member's_sign": {"agree": 5, "disagree": 0}, "on_each_pair's_order": {"agree": 7, "disagree": 0, "too_close_to_tell": 3}, "mean_difference": 0.068, "mean_absolute_difference_as_percent_of_the_mean_size": 1.7, "mean_absolute_difference_in_changes_between_members_as_percent_of_their_mean_size": 28.9}, "CCSD(T) against ωB97M-V": {"on_each_member's_sign": {"agree": 5, "disagree": 0}, "on_each_pair's_order": {"agree": 7, "disagree": 0, "too_close_to_tell": 3}, "mean_difference": -0.166, "mean_absolute_difference_as_percent_of_the_mean_size": 4.1, "mean_absolute_difference_in_changes_between_members_as_percent_of_their_mean_size": 45.6}}}]}